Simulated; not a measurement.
{"formula": "MgCdZn2Se4", "space_group": "I-42m", "property": "point defect", "of": {"defect": "interstitial H"}, "method": {"name": "HSE06 supercell at one k-point, with the atoms held where r²SCAN+rVV10 left them after a search in PBEsol, and corrected for its size", "program": "VASP 6.6.1, with our DFT code for the band gap and the permittivities, and pydefect 0.10.1 for the correction", "known_error": "Hydrogen's levels were 0.09 eV from measured ones on average in eight semiconductors."}, "notes": ["Charges from +1 to −1 were calculated, in a supercell of 48 atoms whose images lie 10.9 Å apart. There, at one mean-value k-point, away from Γ, VASP relaxed ten defect structures with PBEsol, and then, with r²SCAN+rVV10, the best at each charge that the defect held. A relaxation stops, often at its first step in the second functional, once it is predicted to gain under 4 meV more in the first or 8 meV in the second, and that gain is counted. One that runs out of steps may have up to 50 meV left. The size correction (after Kumagai and Oba) uses a static permittivity of 8.7 to 8.8 by axis.", "Only its likeliest places were calculated, so a lower one may have been missed. Only the nearest neighbours are listed, so longer bonds may be left out.", "The remaining notes are on the crystal's structure and ground state.", "The gap in r²SCAN+rVV10 is typically 20 to 30% too narrow, by our tests."], "caution": "Some of these results are doubtful; see the notes after them.", "values": {"host_band_gap_eV": 2.43, "stable_charges": [1, -1], "transition_levels": [{"charges": "+1/-1", "above_valence_band_eV": 1.77, "below_conduction_band_eV": 0.66}]}, "structure": {"cell": {"a": 5.795, "c": 11.774}, "sites": [["Mg", "2a", 0, 0, 0], ["Cd", "2b", 0, 0, 0.5], ["Zn", "4d", 0, 0.5, 0.25], ["Se", "8i", 0.2438, 0.2438, 0.1343]], "relaxed_in": "r²SCAN+rVV10", "starting_structure": "a calculated one from the Alexandria database"}, "ground_state": {"method": "r²SCAN+rVV10", "program": "our DFT code", "energy_above_hull_meV_per_atom": 22, "magnetic_order": "none"}, "notes_on_the_results": {"notes": ["VASP then ran HSE06 on four of the defect's structures and on the perfect cell, with the atoms held. Those are the states that were stable in r²SCAN or might become so, and the hybrid hasn't tested any other charge. The valence-band top is the perfect cell's highest level, moved by r²SCAN's step from its k-point to the true top, and the gap of 2.4 eV is HSE06's by our DFT code.", "As the Fermi level rises through the gap, the defect's charge goes from +1 to −1. (+1/−1) lies 1.77 eV above the valence-band top and 0.66 eV below the conduction-band bottom. It takes more than one electron at once (negative U), and there the charge 0 lies 0.63 eV higher by a hydrogen-like estimate.", "Counting from the valence-band top, the study from r²SCAN+rVV10's energies, in the same gap, has (+1/−1) at 1.62 eV.", "At a charge of +1, it has 1 Se at 1.48 Å, and one Zn atom has moved 0.7 Å away from it. At a charge of −1, it has 1 Zn at 1.68 Å and 1 Mg at 2.01 Å, and one Zn atom has moved 0.9 Å towards it.", "HSE06 often makes so wide a gap too narrow, by a few tenths of an eV or, in the widest, by over 2 eV, so levels may lie further from one edge or both than is given, and one just inside the true gap may be missed."]}, "run_times": {"this_property": ["Our DFT code, r²SCAN single point, 2 runs (8 atoms): 9 s (75 k-points) and 13 s (200 k-points) on 4 vCPUs (AMD EPYC).", "Our DFT code, r²SCAN single point with band energies, 2 runs (8 atoms, 75 k-points): 9 s (bands at 3 k-points) and 21 s (bands at 49 k-points) on 4 vCPUs (AMD EPYC).", "Our DFT code, HSE06 single point with band energies (8 atoms, 75 k-points, bands at 1 k-point): 51 s on 16 vCPUs (AMD EPYC).", "Our DFT code, r²SCAN single point with band energies (8 atoms, 5×5×5 k-mesh, bands at 4 k-points): 11 s on 4 vCPUs (AMD EPYC).", "Our DFT code, r²SCAN DFPT Γ-point phonons, permittivity and Born charges with their ground state (8 atoms, 75 k-points, 6×6×6 k-mesh for the density and further k-points of its own for the field's response): 40 s on 16 vCPUs (AMD EPYC).", "pydefect, finite-size charge corrections, 16 runs: 1 to 4 s each on 4 vCPUs (AMD EPYC), summing to 43 s.", "Its runs, timed or not, include those on the perfect crystal, and the semilocal search for the defect's structures."]}}